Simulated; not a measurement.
{"series": "A free film of a compound in the phase polar orthorhombic (Pca2₁) with (111) faces, 2 layers of cations thick, at its crystal's own lattice, with 1 × (F⁻ added on the polarisation's positive face and O replaced by F on its negative one) in the cell", "what_changes": "the compound", "about": "These values are gathered from the members' own records, and the series may have further members that aren't given here. A pair of members is compared in the methods that have both. The methods disagree on it if two put it in opposite orders, each by more than any stated margin, and it's otherwise too close to tell if one is within that margin. Signs are counted likewise. A percentage is null where the mean size is within the margin. Agreement between methods doesn't show that they're right.", "quantities": [{"quantity": "the mean surface energy of its two faces, against free HF and H2O at 0 K, in J/m²", "methods_and_checks": ["Single points, in VASP unless another code is named, on r²SCAN+rVV10 structures that the learned potential PET-MAD searched, at 0 K with static nuclei. One-shot HSE06 is HSE06's energy and levels on r²SCAN+rVV10's orbitals, without self-consistency. It hasn't been checked against measurements. A search with twice the effort, from another seed, found a lower form, by over 0.02 J/m², in 3 of 34 films with an ending or moved ions that keep their phase. The largest gain was 0.09 J/m², or 8% of their mean surface energy. The records give the forms so found, but a film with no such start may have missed as much."], "members": [{"member": "HfO2", "note": "Its polar shift is only rough, and can be off by up to 40% of the crystal's. It's taken from its middle cations' bonded anions alone, as the film is too thin or too rearranged for their whole cages.", "r²SCAN+rVV10": 1.083, "r²SCAN": 0.855, "PBEsol": 0.822, "LDA": 1.015, "one-shot HSE06": 0.758, "HSE06": 0.754}, {"member": "ZrO2", "note": "Its polar shift is only rough, and can be off by up to 40% of the crystal's. It's taken from its middle cations' bonded anions alone, as the film is too thin or too rearranged for their whole cages.", "r²SCAN+rVV10": 0.965, "r²SCAN": 0.757, "PBEsol": 0.746, "LDA": 0.933, "one-shot HSE06": 0.691, "HSE06": 0.69}, {"member": "Hf0.5Zr0.5O2", "note": "Its polar shift is only rough, and can be off by up to 40% of the crystal's. It's taken from its middle cations' bonded anions alone, as the film is too thin or too rearranged for their whole cages.", "r²SCAN+rVV10": 1.023, "r²SCAN": 0.805, "PBEsol": 0.785, "LDA": 0.975, "one-shot HSE06": 0.729, "HSE06": 0.726}], "agreement": {"margin": 0.02, "all methods": {"on_each_member's_sign": {"agree": 3, "disagree": 0}, "on_each_pair's_order": {"agree": 3, "disagree": 0}}, "r²SCAN against r²SCAN+rVV10": {"on_each_member's_sign": {"agree": 3, "disagree": 0}, "on_each_pair's_order": {"agree": 3, "disagree": 0}, "mean_difference": -0.218, "mean_absolute_difference_as_percent_of_the_mean_size": 21.3, "mean_absolute_difference_in_changes_between_members_as_percent_of_their_mean_size": 16.9}, "PBEsol against r²SCAN+rVV10": {"on_each_member's_sign": {"agree": 3, "disagree": 0}, "on_each_pair's_order": {"agree": 3, "disagree": 0}, "mean_difference": -0.239, "mean_absolute_difference_as_percent_of_the_mean_size": 23.4, "mean_absolute_difference_in_changes_between_members_as_percent_of_their_mean_size": 35.6}, "LDA against r²SCAN+rVV10": {"on_each_member's_sign": {"agree": 3, "disagree": 0}, "on_each_pair's_order": {"agree": 3, "disagree": 0}, "mean_difference": -0.0493, "mean_absolute_difference_as_percent_of_the_mean_size": 4.8, "mean_absolute_difference_in_changes_between_members_as_percent_of_their_mean_size": 30.5}, "one-shot HSE06 against r²SCAN+rVV10": {"on_each_member's_sign": {"agree": 3, "disagree": 0}, "on_each_pair's_order": {"agree": 3, "disagree": 0}, "mean_difference": -0.298, "mean_absolute_difference_as_percent_of_the_mean_size": 29.1, "mean_absolute_difference_in_changes_between_members_as_percent_of_their_mean_size": 43.2}, "HSE06 against r²SCAN+rVV10": {"on_each_member's_sign": {"agree": 3, "disagree": 0}, "on_each_pair's_order": {"agree": 3, "disagree": 0}, "mean_difference": -0.3, "mean_absolute_difference_as_percent_of_the_mean_size": 29.3, "mean_absolute_difference_in_changes_between_members_as_percent_of_their_mean_size": 45.8}}}, {"quantity": "the film's energy over the compound's usual crystal, against free HF and H2O at 0 K, in meV per cation", "methods_and_checks": ["Single points, in VASP unless another code is named, on r²SCAN+rVV10 structures that the learned potential PET-MAD searched, at 0 K with static nuclei. One-shot HSE06 is HSE06's energy and levels on r²SCAN+rVV10's orbitals, without self-consistency. It hasn't been checked against measurements. A search with twice the effort, from another seed, found a lower form, by over 0.02 J/m², in 3 of 34 films with an ending or moved ions that keep their phase. The largest gain was 0.09 J/m², or 8% of their mean surface energy. The records give the forms so found, but a film with no such start may have missed as much."], "members": [{"member": "HfO2", "note": "Its polar shift is only rough, and can be off by up to 40% of the crystal's. It's taken from its middle cations' bonded anions alone, as the film is too thin or too rearranged for their whole cages.", "r²SCAN+rVV10": 803.8, "r²SCAN": 660.9, "PBEsol": 635.9, "LDA": 759.8, "one-shot HSE06": 603.5, "HSE06": 601.3}, {"member": "ZrO2", "note": "Its polar shift is only rough, and can be off by up to 40% of the crystal's. It's taken from its middle cations' bonded anions alone, as the film is too thin or too rearranged for their whole cages.", "r²SCAN+rVV10": 724.0, "r²SCAN": 590.4, "PBEsol": 584.6, "LDA": 706.2, "one-shot HSE06": 556.1, "HSE06": 555.4}, {"member": "Hf0.5Zr0.5O2", "note": "Its polar shift is only rough, and can be off by up to 40% of the crystal's. It's taken from its middle cations' bonded anions alone, as the film is too thin or too rearranged for their whole cages.", "r²SCAN+rVV10": 763.2, "r²SCAN": 625.1, "PBEsol": 611.2, "LDA": 733.9, "one-shot HSE06": 582.1, "HSE06": 580.6}], "agreement": {"margin": 3.0, "all methods": {"on_each_member's_sign": {"agree": 3, "disagree": 0}, "on_each_pair's_order": {"agree": 3, "disagree": 0}}, "r²SCAN against r²SCAN+rVV10": {"on_each_member's_sign": {"agree": 3, "disagree": 0}, "on_each_pair's_order": {"agree": 3, "disagree": 0}, "mean_difference": -138.0, "mean_absolute_difference_as_percent_of_the_mean_size": 18.1, "mean_absolute_difference_in_changes_between_members_as_percent_of_their_mean_size": 11.7}, "PBEsol against r²SCAN+rVV10": {"on_each_member's_sign": {"agree": 3, "disagree": 0}, "on_each_pair's_order": {"agree": 3, "disagree": 0}, "mean_difference": -153.0, "mean_absolute_difference_as_percent_of_the_mean_size": 20.0, "mean_absolute_difference_in_changes_between_members_as_percent_of_their_mean_size": 35.7}, "LDA against r²SCAN+rVV10": {"on_each_member's_sign": {"agree": 3, "disagree": 0}, "on_each_pair's_order": {"agree": 3, "disagree": 0}, "mean_difference": -30.4, "mean_absolute_difference_as_percent_of_the_mean_size": 4.0, "mean_absolute_difference_in_changes_between_members_as_percent_of_their_mean_size": 32.8}, "one-shot HSE06 against r²SCAN+rVV10": {"on_each_member's_sign": {"agree": 3, "disagree": 0}, "on_each_pair's_order": {"agree": 3, "disagree": 0}, "mean_difference": -183.0, "mean_absolute_difference_as_percent_of_the_mean_size": 24.0, "mean_absolute_difference_in_changes_between_members_as_percent_of_their_mean_size": 40.6}, "HSE06 against r²SCAN+rVV10": {"on_each_member's_sign": {"agree": 3, "disagree": 0}, "on_each_pair's_order": {"agree": 3, "disagree": 0}, "mean_difference": -185.0, "mean_absolute_difference_as_percent_of_the_mean_size": 24.2, "mean_absolute_difference_in_changes_between_members_as_percent_of_their_mean_size": 42.5}}}, {"quantity": "the film's gap, in eV", "methods_and_checks": ["Single points, in VASP unless another code is named, on r²SCAN+rVV10 structures that the learned potential PET-MAD searched, at 0 K with static nuclei. One-shot HSE06 is HSE06's energy and levels on r²SCAN+rVV10's orbitals, without self-consistency. The crystals' ionisation energies in HSE06, one-shot or self-consistent, against 9 from photoemission on oxides and GaN: 7% off on average (our mark is 10%), and 3 are too large in size; the changes between them are 71% off (mark 50%), and 24 of 27 go the right way. This missed our marks. A search with twice the effort, from another seed, found a lower form, by over 0.02 J/m², in 3 of 34 films with an ending or moved ions that keep their phase. The largest gain was 0.09 J/m², or 8% of their mean surface energy. The records give the forms so found, but a film with no such start may have missed as much. One-shot gaps are wider than self-consistent ones by 10% in TiO2, 32% in CeO2, and within 5% of them in our other compounds that had both."], "members": [{"member": "HfO2", "note": "Its polar shift is only rough, and can be off by up to 40% of the crystal's. It's taken from its middle cations' bonded anions alone, as the film is too thin or too rearranged for their whole cages.", "r²SCAN+rVV10": 4.61, "one-shot HSE06": 5.82, "HSE06": 5.69}, {"member": "ZrO2", "note": "Its polar shift is only rough, and can be off by up to 40% of the crystal's. It's taken from its middle cations' bonded anions alone, as the film is too thin or too rearranged for their whole cages.", "r²SCAN+rVV10": 4.23, "one-shot HSE06": 5.44, "HSE06": 5.34}, {"member": "Hf0.5Zr0.5O2", "note": "Its polar shift is only rough, and can be off by up to 40% of the crystal's. It's taken from its middle cations' bonded anions alone, as the film is too thin or too rearranged for their whole cages.", "r²SCAN+rVV10": 4.25, "one-shot HSE06": 5.46, "HSE06": 5.35}], "agreement": {"margin": 0.05, "all methods": {"on_each_member's_sign": {"agree": 3, "disagree": 0}, "on_each_pair's_order": {"agree": 2, "disagree": 0, "too_close_to_tell": 1}}, "one-shot HSE06 against r²SCAN+rVV10": {"on_each_member's_sign": {"agree": 3, "disagree": 0}, "on_each_pair's_order": {"agree": 2, "disagree": 0, "too_close_to_tell": 1}, "mean_difference": 1.21, "mean_absolute_difference_as_percent_of_the_mean_size": 27.7, "mean_absolute_difference_in_changes_between_members_as_percent_of_their_mean_size": 0.0}, "HSE06 against r²SCAN+rVV10": {"on_each_member's_sign": {"agree": 3, "disagree": 0}, "on_each_pair's_order": {"agree": 2, "disagree": 0, "too_close_to_tell": 1}, "mean_difference": 1.1, "mean_absolute_difference_as_percent_of_the_mean_size": 25.1, "mean_absolute_difference_in_changes_between_members_as_percent_of_their_mean_size": 7.9}}}, {"quantity": "the crystal's ionisation energy through the film's faces, as their mean, in eV", "methods_and_checks": ["Single points, in VASP unless another code is named, on r²SCAN+rVV10 structures that the learned potential PET-MAD searched, at 0 K with static nuclei. One-shot HSE06 is HSE06's energy and levels on r²SCAN+rVV10's orbitals, without self-consistency. The crystals' ionisation energies in HSE06, one-shot or self-consistent, against 9 from photoemission on oxides and GaN: 7% off on average (our mark is 10%), and 3 are too large in size; the changes between them are 71% off (mark 50%), and 24 of 27 go the right way. This missed our marks. A search with twice the effort, from another seed, found a lower form, by over 0.02 J/m², in 3 of 34 films with an ending or moved ions that keep their phase. The largest gain was 0.09 J/m², or 8% of their mean surface energy. The records give the forms so found, but a film with no such start may have missed as much. One-shot gaps are wider than self-consistent ones by 10% in TiO2, 32% in CeO2, and within 5% of them in our other compounds that had both."], "members": [{"member": "HfO2", "note": "Its polar shift is only rough, and can be off by up to 40% of the crystal's. It's taken from its middle cations' bonded anions alone, as the film is too thin or too rearranged for their whole cages.", "r²SCAN+rVV10": 7.63, "one-shot HSE06": 8.38, "HSE06": 8.38}, {"member": "ZrO2", "note": "Its polar shift is only rough, and can be off by up to 40% of the crystal's. It's taken from its middle cations' bonded anions alone, as the film is too thin or too rearranged for their whole cages.", "r²SCAN+rVV10": 7.49, "one-shot HSE06": 8.24, "HSE06": 8.23}, {"member": "Hf0.5Zr0.5O2", "note": "Its polar shift is only rough, and can be off by up to 40% of the crystal's. It's taken from its middle cations' bonded anions alone, as the film is too thin or too rearranged for their whole cages.", "r²SCAN+rVV10": 7.53, "one-shot HSE06": 8.28, "HSE06": 8.27}], "agreement": {"margin": 0.05, "all methods": {"on_each_member's_sign": {"agree": 3, "disagree": 0}, "on_each_pair's_order": {"agree": 2, "disagree": 0, "too_close_to_tell": 1}}, "one-shot HSE06 against r²SCAN+rVV10": {"on_each_member's_sign": {"agree": 3, "disagree": 0}, "on_each_pair's_order": {"agree": 2, "disagree": 0, "too_close_to_tell": 1}, "mean_difference": 0.75, "mean_absolute_difference_as_percent_of_the_mean_size": 9.9, "mean_absolute_difference_in_changes_between_members_as_percent_of_their_mean_size": 0.0}, "HSE06 against r²SCAN+rVV10": {"on_each_member's_sign": {"agree": 3, "disagree": 0}, "on_each_pair's_order": {"agree": 2, "disagree": 0, "too_close_to_tell": 1}, "mean_difference": 0.743, "mean_absolute_difference_as_percent_of_the_mean_size": 9.8, "mean_absolute_difference_in_changes_between_members_as_percent_of_their_mean_size": 7.1}}}, {"quantity": "the energy of the change from the bare film, against free HF and H2O at 0 K, in eV for each pair of charges", "methods_and_checks": ["Single points, in VASP unless another code is named, on r²SCAN+rVV10 structures that the learned potential PET-MAD searched, at 0 K with static nuclei. One-shot HSE06 is HSE06's energy and levels on r²SCAN+rVV10's orbitals, without self-consistency. It hasn't been checked against measurements. A search with twice the effort, from another seed, found a lower form, by over 0.02 J/m², in 3 of 34 films with an ending or moved ions that keep their phase. The largest gain was 0.09 J/m², or 8% of their mean surface energy. The records give the forms so found, but a film with no such start may have missed as much."], "members": [{"member": "HfO2", "note": "Its polar shift is only rough, and can be off by up to 40% of the crystal's. It's taken from its middle cations' bonded anions alone, as the film is too thin or too rearranged for their whole cages.", "r²SCAN+rVV10": -2.918, "r²SCAN": -2.847, "PBEsol": -2.591, "LDA": -2.864, "one-shot HSE06": -2.639, "HSE06": -2.636}, {"member": "ZrO2", "note": "Its polar shift is only rough, and can be off by up to 40% of the crystal's. It's taken from its middle cations' bonded anions alone, as the film is too thin or too rearranged for their whole cages.", "r²SCAN+rVV10": -2.782, "r²SCAN": -2.703, "PBEsol": -2.428, "LDA": -2.717, "one-shot HSE06": -2.515, "HSE06": -2.517}, {"member": "Hf0.5Zr0.5O2", "note": "Its polar shift is only rough, and can be off by up to 40% of the crystal's. It's taken from its middle cations' bonded anions alone, as the film is too thin or too rearranged for their whole cages.", "r²SCAN+rVV10": -2.872, "r²SCAN": -2.801, "PBEsol": -2.559, "LDA": -2.829, "one-shot HSE06": -2.606, "HSE06": -2.605}], "agreement": {"margin": 0.03, "all methods": {"on_each_member's_sign": {"agree": 3, "disagree": 0}, "on_each_pair's_order": {"agree": 3, "disagree": 0}}, "r²SCAN against r²SCAN+rVV10": {"on_each_member's_sign": {"agree": 3, "disagree": 0}, "on_each_pair's_order": {"agree": 3, "disagree": 0}, "mean_difference": 0.0737, "mean_absolute_difference_as_percent_of_the_mean_size": 2.6, "mean_absolute_difference_in_changes_between_members_as_percent_of_their_mean_size": 5.9}, "PBEsol against r²SCAN+rVV10": {"on_each_member's_sign": {"agree": 3, "disagree": 0}, "on_each_pair's_order": {"agree": 3, "disagree": 0}, "mean_difference": 0.331, "mean_absolute_difference_as_percent_of_the_mean_size": 11.6, "mean_absolute_difference_in_changes_between_members_as_percent_of_their_mean_size": 30.1}, "LDA against r²SCAN+rVV10": {"on_each_member's_sign": {"agree": 3, "disagree": 0}, "on_each_pair's_order": {"agree": 3, "disagree": 0}, "mean_difference": 0.054, "mean_absolute_difference_as_percent_of_the_mean_size": 1.9, "mean_absolute_difference_in_changes_between_members_as_percent_of_their_mean_size": 16.2}, "one-shot HSE06 against r²SCAN+rVV10": {"on_each_member's_sign": {"agree": 3, "disagree": 0}, "on_each_pair's_order": {"agree": 3, "disagree": 0}, "mean_difference": 0.271, "mean_absolute_difference_as_percent_of_the_mean_size": 9.5, "mean_absolute_difference_in_changes_between_members_as_percent_of_their_mean_size": 9.6}, "HSE06 against r²SCAN+rVV10": {"on_each_member's_sign": {"agree": 3, "disagree": 0}, "on_each_pair's_order": {"agree": 3, "disagree": 0}, "mean_difference": 0.271, "mean_absolute_difference_as_percent_of_the_mean_size": 9.5, "mean_absolute_difference_in_changes_between_members_as_percent_of_their_mean_size": 12.5}}}, {"quantity": "the mean surface stress, in N/m", "methods_and_checks": ["Single points, in VASP unless another code is named, on r²SCAN+rVV10 structures that the learned potential PET-MAD searched, at 0 K with static nuclei. One-shot HSE06 is HSE06's energy and levels on r²SCAN+rVV10's orbitals, without self-consistency. It hasn't been checked against measurements. A search with twice the effort, from another seed, found a lower form, by over 0.02 J/m², in 3 of 34 films with an ending or moved ions that keep their phase. The largest gain was 0.09 J/m², or 8% of their mean surface energy. The records give the forms so found, but a film with no such start may have missed as much."], "members": [{"member": "HfO2", "note": "Its polar shift is only rough, and can be off by up to 40% of the crystal's. It's taken from its middle cations' bonded anions alone, as the film is too thin or too rearranged for their whole cages.", "r²SCAN+rVV10": 3.44}, {"member": "ZrO2", "note": "Its polar shift is only rough, and can be off by up to 40% of the crystal's. It's taken from its middle cations' bonded anions alone, as the film is too thin or too rearranged for their whole cages.", "r²SCAN+rVV10": 3.07}, {"member": "Hf0.5Zr0.5O2", "note": "Its polar shift is only rough, and can be off by up to 40% of the crystal's. It's taken from its middle cations' bonded anions alone, as the film is too thin or too rearranged for their whole cages.", "r²SCAN+rVV10": 3.36}]}, {"quantity": "the vacuum's level beside the polarisation's negative face, over that beside its positive one, in eV", "methods_and_checks": ["Single points, in VASP unless another code is named, on r²SCAN+rVV10 structures that the learned potential PET-MAD searched, at 0 K with static nuclei. One-shot HSE06 is HSE06's energy and levels on r²SCAN+rVV10's orbitals, without self-consistency. It hasn't been checked against measurements. A search with twice the effort, from another seed, found a lower form, by over 0.02 J/m², in 3 of 34 films with an ending or moved ions that keep their phase. The largest gain was 0.09 J/m², or 8% of their mean surface energy. The records give the forms so found, but a film with no such start may have missed as much."], "members": [{"member": "HfO2", "note": "Its polar shift is only rough, and can be off by up to 40% of the crystal's. It's taken from its middle cations' bonded anions alone, as the film is too thin or too rearranged for their whole cages.", "r²SCAN+rVV10": -0.63, "r²SCAN": -0.63, "PBEsol": -0.58, "LDA": -0.57}, {"member": "ZrO2", "note": "Its polar shift is only rough, and can be off by up to 40% of the crystal's. It's taken from its middle cations' bonded anions alone, as the film is too thin or too rearranged for their whole cages.", "r²SCAN+rVV10": -0.57, "r²SCAN": -0.57, "PBEsol": -0.52, "LDA": -0.51}, {"member": "Hf0.5Zr0.5O2", "note": "Its polar shift is only rough, and can be off by up to 40% of the crystal's. It's taken from its middle cations' bonded anions alone, as the film is too thin or too rearranged for their whole cages.", "r²SCAN+rVV10": -0.53, "r²SCAN": -0.54, "PBEsol": -0.49, "LDA": -0.47}], "agreement": {"margin": 0.05, "all methods": {"on_each_member's_sign": {"agree": 3, "disagree": 0}, "on_each_pair's_order": {"agree": 2, "disagree": 0, "too_close_to_tell": 1}}, "r²SCAN against r²SCAN+rVV10": {"on_each_member's_sign": {"agree": 3, "disagree": 0}, "on_each_pair's_order": {"agree": 2, "disagree": 0, "too_close_to_tell": 1}, "mean_difference": -0.00333, "mean_absolute_difference_as_percent_of_the_mean_size": 0.6, "mean_absolute_difference_in_changes_between_members_as_percent_of_their_mean_size": 10.0}, "PBEsol against r²SCAN+rVV10": {"on_each_member's_sign": {"agree": 3, "disagree": 0}, "on_each_pair's_order": {"agree": 2, "disagree": 0, "too_close_to_tell": 1}, "mean_difference": 0.0467, "mean_absolute_difference_as_percent_of_the_mean_size": 8.1, "mean_absolute_difference_in_changes_between_members_as_percent_of_their_mean_size": 10.0}, "LDA against r²SCAN+rVV10": {"on_each_member's_sign": {"agree": 3, "disagree": 0}, "on_each_pair's_order": {"agree": 2, "disagree": 0, "too_close_to_tell": 1}, "mean_difference": 0.06, "mean_absolute_difference_as_percent_of_the_mean_size": 10.4, "mean_absolute_difference_in_changes_between_members_as_percent_of_their_mean_size": 0.0}}}, {"quantity": "the polar shift in the film's middle, as a percentage of the crystal's", "methods_and_checks": ["Single points, in VASP unless another code is named, on r²SCAN+rVV10 structures that the learned potential PET-MAD searched, at 0 K with static nuclei. One-shot HSE06 is HSE06's energy and levels on r²SCAN+rVV10's orbitals, without self-consistency. It hasn't been checked against measurements. A search with twice the effort, from another seed, found a lower form, by over 0.02 J/m², in 3 of 34 films with an ending or moved ions that keep their phase. The largest gain was 0.09 J/m², or 8% of their mean surface energy. The records give the forms so found, but a film with no such start may have missed as much."], "members": [{"member": "HfO2", "note": "Its polar shift is only rough, and can be off by up to 40% of the crystal's. It's taken from its middle cations' bonded anions alone, as the film is too thin or too rearranged for their whole cages."}, {"member": "ZrO2", "note": "Its polar shift is only rough, and can be off by up to 40% of the crystal's. It's taken from its middle cations' bonded anions alone, as the film is too thin or too rearranged for their whole cages."}, {"member": "Hf0.5Zr0.5O2", "note": "Its polar shift is only rough, and can be off by up to 40% of the crystal's. It's taken from its middle cations' bonded anions alone, as the film is too thin or too rearranged for their whole cages."}]}]}